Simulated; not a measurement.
{"material": "amorphous SiO₂/largely crystalline HfO₂ with an oxide layer of 75% Sr and 25% Sn", "family": "dipole layers between amorphous silica and largely crystalline hafnia", "design": {"dopant": "Sr", "codopant": "Sn", "share": 25}, "added_cations_1e14_per_cm2": {"Sn": 1.81, "Sr": 5.44}, "method": "Learned potentials made this structure. NEP89 quenched the two films, and PET-MAD relaxed them, and then, with every mass set to 25 u, melted the middle of the stack at 5000 K, held it at 3200 K for 4.5 ps, cooled it to 1400 K in 9 ps and then to 100 K, and relaxed it. r²SCAN at 500 eV (PAW, Γ point, dipole correction) then relaxed it for up to 12 steps, towards 0.12 eV/Å. Atoms tagged 0 stayed where the potentials put them, and those tagged 2 moved as one body. The undoped stacks' and crystalline oxides' values were calculated beforehand in the DFT code, with the same PAW files. A threshold shift is the vacuum step of a blank, which is the same stack with a layer of HfO₂, less this stack's.", "check_against_measurements": "This method missed its check: for six elements, differences between mean shifts were 0.32 V off, where 0.25 was allowed and predicting no change gives 0.44. That supports a large change's direction, and not its size. The other quantities are unchecked. No measured shift was compared for Sn. Measured with Sr alone, in other stacks: the most negative of five caps of unknown dose (Kirsch et al., Applied Physics Letters, 2008), whose shifts were 0.25 to 0.6 V in size (Sivasubramani et al., VLSI Symposium 2007).", "limits": "There is no silicon channel, gate metal or fixed charge, and the layer was put at the interface by hand. The potentials have no explicit long-range electrostatics. PET-MAD's energies favour large dipoles more than r²SCAN's do, so it probably exaggerates differences between layers. The slab's free faces can set its gap. The melt's height is fixed by an assumed volume for each oxide, which the added thickness mostly repeats.", "note": "This is one small glass. Its step scatters from glass to glass by 0.6 to 1.2 V, depending on the layer, so only the mean of many is a prediction. A state's shares are as the DFT code divides it among the atoms, and another division would give other shares.", "zero_of_the_shifts": "The blank only adds HfO₂ to HfO₂, which should shift nothing, yet its vacuum step lies 0.26 ± 0.05 V from that of the stack with no layer, for an unknown cause. So the zero of these shifts is unsure by about that much, and those from the blank were mostly more negative than the measured ones.", "threshold_shift_of_all_cells_V": {"mean": -0.89, "standard_error": 0.088, "cells": 121, "mean_from_the_stack_with_no_layer": -0.623}, "left_out_of_the_mean_because": "the gap was under 0.2 eV", "r2SCAN": {"vacuum_step_hafnia_less_silica_eV": -1.319, "slab_gap_eV": 0.021, "highest_filled_state_shares": {"O": 0.88, "Si": 0.03, "Hf": 0.01, "Sr": 0.01, "Sn": 0.07}, "lowest_empty_state_shares": {"O": 0.95, "Si": 0.0, "Hf": 0.04, "Sr": 0.0, "Sn": 0.0}, "threshold_shift_V": 0.571, "largest_force_left_eV_per_angstrom": 0.111, "dopants": {"Sn": {"effective_coordination_number": 3.39, "oxygen_bond_angstrom": 2.026, "share_of_its_oxygens_on_Si": 0.43, "share_of_its_oxygens_on_Hf": 0.57}, "Sr": {"effective_coordination_number": 4.92, "oxygen_bond_angstrom": 2.489, "share_of_its_oxygens_on_Si": 0.6, "share_of_its_oxygens_on_Hf": 0.56}}, "Si_O_Si_bridges": 40, "oxygens_on_one_Si": 16, "O_O_bonds": 0}, "structure_from_the_learned_potentials": {"cell_angstrom": [10.5, 10.5, 29.0], "elements": "O Si Si O Si Si O O O O O O O O Si Si O Si O O Si O Si O O O O O O O O O Si Si Si Si O Si O O O O O O O O O Si Si Si O O Si O Si Si Si O O Si O Si O O O O O O O O Si O O O O Hf O Hf Hf O O Hf O O Hf O O O O O O O O O Hf O O O O Hf Hf O Hf Hf Hf O O Hf O Hf O O Hf Hf Hf O Hf O Hf Hf O Hf O O O O O O O O O O O O Hf O O Hf O O Hf Hf O O O O Sr O Sr O O O O Sn Sn O Sr Sr Sr O Sr O", "tags": "001111010100100111101010100001111000001110011111100001000101111000001001212112212111211222221112121212211222212222211212111111122121111222211212111111111111111111", "positions_angstrom": [[3.792, 8.636, 7.584], [7.759, 6.128, 5.852], [9.693, 1.023, 9.29], [7.859, 9.673, 11.787], [10.452, 8.754, 8.788], [1.507, 10.346, 10.779], [2.529, 9.743, 5.655], [4.046, 5.346, 9.805], [0.84, 8.974, 7.459], [9.71, 7.325, 8.981], [9.82, 1.981, 7.987], [0.315, 0.647, 5.967], [0.889, 8.922, 10.123], [5.934, 2.507, 5.561], [5.158, 8.145, 8.326], [7.46, 0.619, 11.296], [8.206, 3.74, 11.81], [3.133, 1.376, 8.98], [2.914, 4.308, 14.893], [5.305, 6.587, 7.943], [10.233, 3.153, 14.657], [7.894, 6.068, 7.462], [4.816, 5.627, 11.229], [7.062, 10.428, 5.515], [6.561, 3.125, 9.631], [6.581, 5.103, 5.403], [7.075, 1.338, 7.713], [5.059, 8.904, 5.278], [7.426, 7.683, 5.442], [5.136, 8.456, 9.848], [4.708, 7.067, 11.981], [6.186, 0.626, 10.229], [7.443, 4.234, 10.469], [0.003, 4.905, 5.99], [1.467, 10.311, 6.74], [2.9, 5.617, 5.784], [6.392, 8.9, 7.583], [5.436, 4.038, 5.869], [2.689, 9.101, 15.205], [4.275, 4.574, 12.309], [9.395, 9.982, 8.813], [0.161, 3.307, 5.837], [8.515, 2.015, 5.664], [6.426, 5.418, 10.934], [1.359, 10.165, 12.335], [8.573, 1.415, 10.366], [2.812, 2.774, 9.582], [7.649, 2.971, 13.14], [6.085, 1.671, 8.968], [7.073, 1.446, 6.095], [10.377, 5.223, 7.589], [4.625, 1.343, 8.293], [3.629, 8.592, 5.949], [8.665, 4.923, 9.632], [6.535, 8.962, 5.944], [9.963, 1.967, 6.367], [4.356, 5.309, 8.208], [5.054, 5.617, 15.586], [9.2, 5.596, 5.269], [3.534, 5.23, 16.055], [2.998, 0.152, 10.169], [1.826, 7.81, 15.395], [0.565, 1.037, 10.16], [1.372, 5.433, 5.316], [4.016, 4.548, 5.197], [2.956, 5.472, 7.41], [5.168, 4.098, 7.484], [2.117, 0.875, 7.814], [0.633, 2.928, 13.379], [3.246, 7.139, 5.377], [9.157, 5.873, 8.442], [7.03, 1.588, 12.544], [4.292, 7.485, 23.803], [9.373, 1.581, 18.181], [0.795, 10.299, 23.758], [6.043, 10.442, 19.599], [1.232, 6.421, 19.471], [0.794, 3.679, 22.268], [4.295, 8.931, 22.281], [2.589, 1.648, 17.718], [6.046, 5.094, 21.786], [2.517, 4.896, 19.468], [6.556, 3.945, 13.84], [4.878, 2.541, 15.902], [4.294, 3.678, 22.27], [0.661, 9.212, 20.22], [0.925, 7.314, 14.106], [6.046, 10.344, 21.796], [0.793, 5.045, 23.743], [7.792, 10.299, 23.757], [7.796, 5.046, 23.743], [2.544, 5.093, 21.787], [7.844, 4.085, 20.205], [6.268, 9.274, 17.965], [0.616, 8.073, 18.538], [7.792, 2.241, 23.799], [9.353, 6.862, 18.919], [7.792, 7.486, 23.801], [4.318, 1.131, 19.482], [6.043, 6.341, 23.373], [7.846, 8.041, 18.138], [4.292, 2.239, 23.801], [0.794, 8.933, 22.283], [2.619, 0.067, 19.593], [4.507, 2.507, 17.856], [2.545, 2.564, 21.986], [9.544, 7.818, 21.991], [7.794, 8.932, 22.282], [9.543, 10.345, 21.801], [5.738, 5.224, 19.711], [6.043, 7.818, 21.99], [2.543, 10.345, 21.798], [9.543, 6.34, 23.373], [9.542, 1.098, 23.382], [2.544, 6.341, 23.373], [0.858, 1.148, 19.578], [9.844, 5.008, 19.422], [0.794, 2.241, 23.797], [9.523, 0.115, 19.7], [6.043, 1.094, 23.38], [8.878, 4.109, 17.912], [9.734, 6.631, 15.14], [4.057, 6.265, 19.572], [4.344, 9.233, 20.152], [0.84, 3.846, 20.28], [9.519, 9.35, 18.118], [6.073, 3.882, 18.228], [9.543, 2.566, 21.987], [4.298, 10.297, 23.755], [6.271, 1.401, 18.041], [4.295, 5.045, 23.743], [0.945, 4.341, 18.005], [2.306, 9.171, 18.21], [6.562, 6.562, 18.536], [4.52, 3.376, 14.116], [9.545, 5.093, 21.785], [6.042, 2.566, 21.986], [7.792, 3.68, 22.268], [2.544, 7.819, 21.991], [4.205, 3.752, 20.092], [7.719, 2.622, 18.747], [2.544, 1.096, 23.38], [7.792, 9.1, 20.114], [0.794, 7.485, 23.802], [3.521, 4.499, 17.531], [8.676, 6.985, 13.567], [4.334, 7.907, 17.853], [0.369, 2.211, 15.834], [6.334, 6.645, 13.754], [8.701, 2.617, 14.304], [9.888, 4.683, 15.167], [7.766, 1.169, 20.144], [0.515, 7.781, 16.451], [4.782, 9.202, 11.627], [0.707, 2.375, 17.818], [3.618, 2.005, 13.178], [2.067, 0.807, 14.494], [7.215, 4.717, 16.295], [9.937, 8.482, 12.264], [8.134, 7.128, 16.276], [2.173, 3.41, 11.714], [2.741, 6.655, 16.172]]}, "structure_after_r2SCAN": {"cell_angstrom": [10.5, 10.5, 29.0], "elements": "O Si Si O Si Si O O O O O O O O Si Si O Si O O Si O Si O O O O O O O O O Si Si Si Si O Si O O O O O O O O O Si Si Si O O Si O Si Si Si O O Si O Si O O O O O O O O Si O O O O Hf O Hf Hf O O Hf O O Hf O O O O O O O O O Hf O O O O Hf Hf O Hf Hf Hf O O Hf O Hf O O Hf Hf Hf O Hf O Hf Hf O Hf O O O O O O O O O O O O Hf O O Hf O O Hf Hf O O O O Sr O Sr O O O O Sn Sn O Sr Sr Sr O Sr O", "tags": "001111010100100111101010100001111000001110011111100001000101111000001001212112212111211222221112121212211222212222211212111111122121111222211212111111111111111111", "positions_angstrom": [[3.792, 8.636, 7.584], [7.759, 6.128, 5.852], [9.702, 1.011, 9.283], [7.868, 9.569, 11.688], [10.452, 8.744, 8.775], [1.506, 10.31, 10.778], [2.529, 9.743, 5.655], [4.052, 5.306, 9.81], [0.84, 8.974, 7.459], [9.706, 7.319, 8.995], [9.82, 1.981, 7.987], [0.315, 0.647, 5.967], [0.908, 8.9, 10.094], [5.934, 2.507, 5.561], [5.158, 8.145, 8.326], [7.458, 0.518, 11.218], [8.181, 3.661, 11.821], [3.139, 1.348, 8.973], [2.873, 4.025, 14.747], [5.305, 6.587, 7.943], [10.229, 2.89, 14.595], [7.894, 6.068, 7.462], [4.812, 5.551, 11.232], [7.062, 10.428, 5.515], [6.551, 3.097, 9.647], [6.581, 5.103, 5.403], [7.075, 1.338, 7.713], [5.059, 8.904, 5.278], [7.426, 7.683, 5.442], [5.14, 8.392, 9.864], [4.674, 6.98, 12.009], [6.191, 0.556, 10.169], [7.445, 4.198, 10.47], [0.003, 4.905, 5.99], [1.467, 10.311, 6.74], [2.9, 5.617, 5.784], [6.392, 8.9, 7.583], [5.436, 4.038, 5.869], [2.636, 8.834, 15.182], [4.316, 4.46, 12.306], [9.401, 9.973, 8.81], [0.161, 3.307, 5.837], [8.515, 2.015, 5.664], [6.431, 5.375, 10.976], [1.341, 10.059, 12.326], [8.574, 1.383, 10.362], [2.82, 2.768, 9.546], [7.645, 2.791, 13.091], [6.087, 1.651, 8.959], [7.073, 1.446, 6.095], [10.377, 5.223, 7.589], [4.625, 1.343, 8.293], [3.629, 8.592, 5.949], [8.662, 4.91, 9.641], [6.535, 8.962, 5.944], [9.963, 1.967, 6.367], [4.356, 5.309, 8.208], [4.975, 5.342, 15.574], [9.2, 5.596, 5.269], [3.442, 4.931, 15.946], [2.993, 0.153, 10.179], [1.76, 7.54, 15.292], [0.57, 1.016, 10.172], [1.372, 5.433, 5.316], [4.016, 4.548, 5.197], [2.956, 5.472, 7.41], [5.168, 4.098, 7.484], [2.117, 0.875, 7.814], [0.674, 2.693, 13.345], [3.246, 7.139, 5.377], [9.157, 5.873, 8.442], [6.973, 1.457, 12.476], [4.153, 7.07, 23.673], [9.232, 1.153, 18.032], [0.656, 9.884, 23.628], [5.943, 10.041, 19.477], [1.079, 6.029, 19.378], [0.655, 3.265, 22.138], [4.156, 8.516, 22.151], [2.46, 1.254, 17.705], [5.908, 4.68, 21.656], [2.396, 4.54, 19.381], [6.561, 3.702, 13.891], [4.621, 2.143, 15.792], [4.155, 3.264, 22.14], [0.532, 8.822, 20.083], [0.914, 7.057, 13.971], [5.907, 9.93, 21.666], [0.654, 4.63, 23.613], [7.653, 9.884, 23.627], [7.657, 4.631, 23.613], [2.406, 4.678, 21.657], [7.685, 3.713, 20.064], [6.151, 8.886, 17.822], [0.496, 7.681, 18.407], [7.653, 1.826, 23.669], [9.22, 6.482, 18.785], [7.653, 7.071, 23.671], [4.19, 0.707, 19.46], [5.904, 5.926, 23.243], [7.734, 7.68, 17.976], [4.153, 1.824, 23.671], [0.655, 8.518, 22.153], [2.446, -0.324, 19.477], [4.376, 2.112, 17.762], [2.406, 2.15, 21.856], [9.405, 7.403, 21.861], [7.655, 8.517, 22.152], [9.404, 9.93, 21.671], [5.666, 4.814, 19.576], [5.904, 7.403, 21.86], [2.404, 9.931, 21.668], [9.404, 5.925, 23.243], [9.403, 0.683, 23.252], [2.405, 5.926, 23.243], [0.694, 0.766, 19.482], [9.662, 4.669, 19.397], [0.655, 1.826, 23.668], [9.382, -0.3, 19.584], [5.904, 0.679, 23.25], [8.836, 3.697, 17.861], [9.699, 6.368, 14.956], [3.962, 5.875, 19.478], [4.22, 8.819, 19.995], [0.679, 3.448, 20.11], [9.402, 8.956, 17.996], [5.968, 3.488, 18.071], [9.404, 2.151, 21.857], [4.159, 9.882, 23.625], [6.115, 1.005, 17.932], [4.156, 4.63, 23.613], [0.923, 3.935, 17.904], [2.19, 8.768, 18.108], [6.483, 6.153, 18.402], [4.518, 3.12, 14.008], [9.406, 4.678, 21.655], [5.903, 2.151, 21.857], [7.654, 3.265, 22.138], [2.406, 7.404, 21.861], [4.088, 3.348, 19.919], [7.593, 2.204, 18.617], [2.405, 0.681, 23.251], [7.659, 8.711, 19.969], [0.655, 7.07, 23.672], [3.383, 4.173, 17.418], [8.667, 6.766, 13.398], [4.228, 7.528, 17.705], [0.335, 1.925, 15.772], [6.35, 6.413, 13.706], [8.731, 2.333, 14.187], [9.858, 4.419, 15.091], [7.63, 0.789, 20.018], [0.424, 7.492, 16.316], [4.763, 9.116, 11.633], [0.566, 1.975, 17.76], [3.626, 1.819, 12.988], [2.144, 0.607, 14.439], [7.184, 4.494, 16.276], [9.91, 8.354, 12.156], [8.061, 6.809, 16.114], [2.142, 3.36, 11.665], [2.622, 6.337, 16.07]]}, "run_times": ["melt and quench of 2 cells with the learned potential PET-MAD, 64 runs (162 atoms): 2,131 to 4,715 s each on 4 vCPUs (AMD EPYC, Intel Xeon).", "r²SCAN relaxation, 127 runs (162 atoms): 116 to 2,075 s each on 16 vCPUs (AMD EPYC, Intel Xeon).", "HSE06 single point, 3 runs (162 atoms): 518 to 958 s each on 16 vCPUs (AMD EPYC)."]}